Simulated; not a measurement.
{"formula": "In6Sn8S19", "space_group": "P1", "property": "elastic stiffness", "method": {"name": "r²SCAN, from the stresses under small strains with the atoms relaxed, at 0 K", "program": "dft", "known_error": "In our tests of r²SCAN on semiconductors and insulators without moments, the bulk modulus was typically 6% from the measured one (167 crystals), and the shear modulus 4%, mostly too high (57)."}, "notes": ["The values leave out spin–orbit coupling."], "caution": "Some of these results are doubtful; see the notes after them.", "structure": {"cell": {"a": 3.847, "b": 14.985, "c": 15.052, "alpha": 62.83, "beta": 83.24, "gamma": 82.57}, "sites": [["In", "1a", 0, 0, 0], ["In", "1a", 0.0483, 0.7154, 0.2246], ["In", "1a", 0.2321, 0.2015, 0.3478], ["In", "1a", 0.2779, 0.7511, 0.7063], ["In", "1a", 0.422, 0.9365, 0.2467], ["In", "1a", 0.6258, 0.7792, 0.9765], ["Sn", "1a", 0.3106, 0.2611, 0.0542], ["Sn", "1a", 0.3547, 0.3155, 0.7573], ["Sn", "1a", 0.4743, 0.6398, 0.4863], ["Sn", "1a", 0.5797, 0.0835, 0.7337], ["Sn", "1a", 0.7076, 0.4021, 0.4761], ["Sn", "1a", 0.7084, 0.4535, 0.1864], ["Sn", "1a", 0.7626, 0.9666, 0.5192], ["Sn", "1a", 0.8076, 0.5136, 0.8762], ["S", "1a", 0.0383, 0.2271, 0.6719], ["S", "1a", 0.0982, 0.9101, 0.8869], ["S", "1a", 0.1364, 0.6632, 0.085], ["S", "1a", 0.1677, 0.3868, 0.3275], ["S", "1a", 0.2154, 0.9433, 0.644], ["S", "1a", 0.2672, 0.4613, 0.0087], ["S", "1a", 0.3108, 0.0074, 0.3828], ["S", "1a", 0.3468, 0.5592, 0.7475], ["S", "1a", 0.4812, 0.1183, 0.8974], ["S", "1a", 0.5229, 0.8603, 0.111], ["S", "1a", 0.5657, 0.5991, 0.3274], ["S", "1a", 0.6939, 0.1511, 0.4776], ["S", "1a", 0.7328, 0.7018, 0.8451], ["S", "1a", 0.7786, 0.2632, 0.2089], ["S", "1a", 0.8265, 0.7804, 0.5764], ["S", "1a", 0.8728, 0.3306, 0.9016], ["S", "1a", 0.9109, 0.0547, 0.1401], ["S", "1a", 0.9484, 0.8056, 0.3358], ["S", "1a", 1.0098, 0.4948, 0.5538]], "relaxed_in": "r²SCAN", "starting_structure": "a calculated one from the Materials Project"}, "values": {"bulk_modulus_GPa": null, "shear_modulus_GPa": null, "young_modulus_GPa": null, "poisson_ratio": null, "elastically_stable": null, "elastic_constants_GPa": null, "density_g_per_cm3": 4.89}, "ground_state": {"method": "r²SCAN", "program": "dft", "energy_above_hull_meV_per_atom": 22, "magnetic_order": "none"}, "notes_on_the_results": {"notes": ["A strain of about 1% moves atoms by up to 0.50 Å, too far for the stresses to be taken as linear in it, so there are no reliable elastic constants. The crystal is very soft along that motion, or unstable. Atoms of the site Sn5, counting that element's sites in the structure's order, move furthest, one of them roughly along [1−11], under the strain ε₆ = −1.5% (x along a and y in the plane of a and b).", "A linear fit to the stresses all the same gives, in GPa, C₁₁ = 101, C₁₂ = 28.0, C₁₃ = 25.6, C₂₂ = 64.9, C₂₃ = 23.2, C₃₃ = 54.4, C₄₄ = 27.1, C₅₅ = 21.9, C₆₆ = 22.0, C₁₄ = −2.6, C₁₅ = 1.5, C₁₆ = 1.0, C₂₄ = −3.4, C₂₅ = 1.2, C₂₆ = −1.8, C₃₄ = −0.1, C₃₅ = −1.0, C₃₆ = 2.9, C₄₅ = −0.2, C₄₆ = −1.9, C₅₆ = −2.5 (atoms relaxed under strains of about 1%, x along a and y in the plane of a and b). Hill's mean of those gives a bulk modulus of 40.0 GPa and a shear modulus of 23.0 GPa. These numbers may be far off, and don't count as results.", "The remaining notes are on the crystal's structure and ground state.", "At its size, the gap in r²SCAN is typically 20 to 40% too narrow, by our tests, and can be under half the real one."]}, "run_times": {"this_property": ["r²SCAN relaxation in a fixed cell for the elastic constants, 12 runs (33 atoms, 84 k-points): from 3.5 min (6 steps) to 11 min (10 steps) on 16 vCPUs, summing to 92 min."]}}